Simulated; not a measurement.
{"formula": "V2Se3", "space_group": "P-1", "property": "magnetic moments under pressure", "method": {"name": "r²SCAN, from cells of slightly less and more volume with the shape and atoms relaxed, at 0 K", "program": "dft", "known_error": "In our tests of r²SCAN on three strongly magnetic metals, the net moment's fall with pressure was within 12% of the measured one in two of them, but three times too small in YFe₂, and in 29 crystals whose d ln m/d ln V was 1 or more, another meta-GGA found no magnetic order in half, and typically differed by a factor of two in the rest."}, "notes": ["r²SCAN can give V, Cr or Mn moments that are too large, or that the real metal lacks, and may then make it far too soft. In one test, on ten metals in which a third or more of the atoms were of those elements and had at least 1 μB, three bulk moduli were 24 to 43% below the measured ones, and the rest within 18%.", "The remaining notes are on the crystal's structure and ground state.", "Without a U, r²SCAN can turn an insulating sulfide or selenide with moments into a metal, as r²SCAN did GaV₄S₈ in our tests, though most such metals had no gap in HSE06 either.", "r²SCAN can give a metal moments that are too large, or that the real one lacks, and can choose the wrong order.", "r²SCAN's large moments on V made several metals' volumes over 5% too large in our tests."], "structure": {"cell": {"a": 6.283, "b": 6.447, "c": 6.931, "alpha": 63.54, "beta": 62.33, "gamma": 58.34}, "sites": [["V", "1a", 0, 0, 0], ["V", "1h", 0.5, 0.5, 0.5], ["V", "2i", 0.1407, 0.2038, 0.4803], ["Se", "2i", 0.086, 0.4035, 0.7623], ["Se", "2i", 0.2465, 0.9119, 0.2572], ["Se", "2i", 0.4112, 0.7722, 0.7275]], "relaxed_in": "r²SCAN", "starting_structure": "a calculated one from the Alexandria database"}, "values": {"log_moment_slope_with_log_volume": 0.4, "hydrostatic_bulk_modulus_GPa": 66.7}, "ground_state": {"method": "r²SCAN", "program": "dft", "energy_above_hull_meV_per_atom": 22, "magnetic_order": "ferromagnetic"}, "notes_on_the_results": {"notes": ["With 2% less and more volume (steps of 0.02 in ln V), and the shape and atoms relaxed, in the same magnetic order, the pressure changes by +1.39 and −1.28 GPa, which is a bulk modulus of 66.7 GPa. Each 1% of volume changes a by 0.30%, b by 0.31% and c by 0.37%, and the angles too.", "The integral of the spin density's size, which is 1.01 μB per atom, changes by −0.80% when squeezed and by +0.80% when stretched, so d ln m/d ln V is 0.40. The net moment doesn't change.", "The remaining notes are on the crystal's structure and ground state.", "Another structure of this formula, one built by analogy in space group P-1 too but with its atoms arranged differently, lies 18 meV per atom below the crystal."]}, "run_times": {"this_property": ["r²SCAN relaxation in a fixed cell, 11 runs (10 atoms, 448 k-points, spin-polarised): from 56 s (3 steps) to 2.4 min (5 steps) on 16 vCPUs (AMD EPYC), summing to 19 min."]}}